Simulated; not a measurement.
{"material": "amorphous ZrO₂", "defect": "interstitial N", "method": "These results are calculated by density functional theory, in the hybrid HSE06 unless a key names another functional. The film is modelled by 6 periodic cells, with no surface, which were chosen from 12 for a low energy and a wide gap. First the learned potential PET-MAD-S 1.6 quenched them from the melt at about 70 K/ps, with springs to keep hot anions from pairing. r²SCAN then aged each by keeping whichever of over 100 local disturbances lowered it, and r²SCAN+rVV10 relaxed it to zero stress. Plain r²SCAN then relaxed its atoms once more. Each site is a random hollow of a cell. The film only relaxes about the defect, and isn't melted or annealed with it, so an impurity that was there during growth may be bonded otherwise. The search can move the defect by a bond or more, and to another place at each charge. Our plane-wave PAW DFT code relaxed each charge at fixed volume and spin, first in r²SCAN (500 eV) from distorted starts and from the neighbouring charges' structures, and then in HSE06 (450 eV) from the best of those, at Γ. Spin–orbit coupling and zero-point motion are left out. Charged cells have Kumagai and Oba's correction, and vertical levels that of Gake et al., both in our own code, with the film's dielectric constants from perturbation theory in r²SCAN, at Γ in one to three of its cells.", "known_error": "In our tests, mostly on vacancies, H and main-group guests in oxides and nitrides, a site's thermodynamic level in HSE06 moved by 0.05 eV in VASP at the same structures (root mean square), by 0.2 in a cell four times as large, and by 0.2 with 60% more starts, which moved a mean of six sites by 0.1. Most hardly moved, and a few by 1 eV or more. Those starts moved HSE06's vertical levels by 0.4 eV, and formation energies in both HSE06 and r²SCAN by 0.2, apart from two sites in Si₃N₄. Where we compared them, HSE06's gaps of such cells lay from about 1.5 eV under measured ones (SiO₂ and AlN) to about 1 over (Nb₂O₅), so whether a level near an edge is in a real film's gap isn't settled.", "check_against_measurements": "In HSE06, eleven vertical levels in amorphous oxides were 0.9 eV from measured absorption, photoemission and detrapping energies (root mean square), which misses our bar of 0.6, though an absorption also has the attraction that these leave out. The error in a change was 1.2 eV, against 2.1 for predicting none. HSE06's thermodynamic levels in two silicate glasses failed against redox potentials in melts: under 80% of pairs were in order, and changes were worse than predicting none. A melt compensates each charge and these cells don't, and the errors follow the defect's charge, by about 1 eV for each unit.", "definitions": "A level is the Fermi level at which two relaxed charges are equal in energy, whatever barrier lies between them. A vertical level keeps the atoms of its first charge, and has no attraction between electron and hole. Each method's edges are its own highest filled and lowest empty levels of the same cell with nothing added. They can be tail states, and they and the film's own traps can lie on the miscoordinated atoms that a fast quench leaves. U is the level at which a charge gains an electron less that at which it loses one. It is given only at sites where every carrier is on or beside the defect, so its mean needn't be the difference of the mean levels. A carrier counts as spread if under about half of it lies in a sphere of 15 atoms' volume. So small a cell can't hold a shallow, hydrogen-like state. A state with no unpaired electron is spin-restricted. Each method has its own state of each charge, which is the lowest that it found, except that one with a spread carrier has to be 0.7 eV lower to count, and one with a carrier trapped elsewhere 0.5 eV. Charges that weren't tried can be lower, as the film itself can trap further carriers. A bond is any contact within 0.45 Å of the covalent radii's sum that no third atom bridges at over 80°. Formation energies have the Fermi level at the method's own valence edge, and exchange atoms with N₂ molecules. They leave out what the glass itself gained, where undoing the defect shows a gain. An atom's spin or share is that in its Voronoi cell.", "charges_tried": ["+1", "0", "−1", "−2", "−3"], "site": "2 of 6", "place_angstrom": [0.9, 8.28, 5.91], "the_host_cells_atoms_by_number_of_bonds_in_r2scan": {"O": {"2": 3, "3": 43, "4": 26}, "Zr": {"5": 1, "6": 15, "7": 16, "8": 4}}, "structure_before_relaxing_made_from_the_r2scan_host": {"lattice_angstrom": [[10.861, 0.151, -0.11], [0.15, 10.76, 0.045], [-0.113, 0.045, 11.464]], "positions_angstrom": {"O1": [0.73, 4.31, 7.29], "O2": [6.19, 6.11, 2.67], "O3": [8.78, 1.59, 7.95], "O4": [4.35, 8.71, 2.46], "O5": [4.2, 3.57, 3.59], "O6": [9.13, 3.8, 9.23], "O7": [7.6, 9.47, 9.8], "O8": [1.07, 7.69, 3.89], "O9": [5.86, 8.81, 6.15], "O10": [7.68, 1.45, 10.52], "O11": [7.83, 4.8, 4.19], "O12": [6.76, 4.52, 10.33], "O13": [4.13, 9.44, 11.27], "O14": [4.54, 1.29, 11.32], "O15": [1.92, 7.58, 10.97], "O16": [0.41, 2.26, 9.18], "O17": [2.06, 2.89, 0.31], "O18": [6.11, 3.83, 1.19], "O19": [1.89, 5.22, 5.14], "O20": [6.24, 3.5, 5.52], "O21": [0.19, 0.56, 0.43], "O22": [4.6, 7.07, 7.99], "O23": [7.41, 7.14, 4.8], "O24": [0.77, 10.2, 3.79], "O25": [3.66, 10.44, 4.67], "O26": [0.07, 10.2, 6.84], "O27": [3.08, 10.4, 7.68], "O28": [3.69, 4.33, 6.91], "O29": [3.76, 1.9, 5.94], "O30": [10.2, -0.07, 9.42], "O31": [2.92, 2.02, 8.66], "O32": [1.68, 2.32, 4.25], "O33": [6.6, 6.89, 9.81], "O34": [0.8, 1.76, 6.66], "O35": [5.22, 6.02, 5.3], "O36": [10.17, 5.62, 4.28], "O37": [10.24, 1.79, 2.98], "O38": [8.07, 9.63, 7.39], "O39": [2.84, 6.3, 2.16], "O40": [9.06, 10.29, 1.9], "O41": [8.75, 6.04, 10.92], "O42": [6.71, 9.46, 3.83], "O43": [2.85, 5.44, 9.22], "O44": [2.15, 10.86, 10.16], "O45": [7.63, 2.49, 3.04], "O46": [9.8, 7.99, 6.16], "O47": [0.65, 5.04, 10.47], "O48": [8.58, 4.92, 1.79], "O49": [0.96, 8.74, 9.03], "O50": [7.55, 6.92, 7.42], "O51": [1.6, 6.89, 7.17], "O52": [6.26, 4.65, 7.89], "O53": [5.37, 1.07, 2.92], "O54": [9.03, 4.99, 6.86], "O55": [10.57, 6.73, 1.85], "O56": [10.1, 6.87, 8.51], "O57": [10.09, 3.06, 0.39], "O58": [6.09, 0.96, 6.67], "O59": [9.24, 8.35, 3.64], "O60": [0.41, 4.04, 2.4], "O61": [6.71, 10.44, 1.16], "O62": [7.72, 7.58, 1.28], "O63": [10.16, 8.82, 0.2], "O64": [8.83, 10.87, 4.72], "O65": [4.8, 6.33, 11.43], "O66": [9.67, 2.81, 5.3], "O67": [4.3, 3.73, 10.22], "O68": [3.55, 7.81, 4.91], "O69": [1.77, 8.99, 1.58], "O70": [2.76, 0.76, 2.15], "O71": [5.67, 1.89, 8.96], "O72": [5.43, 10.08, 8.53], "Zr73": [6.92, 5.76, 0.53], "Zr74": [5.48, 7.71, 4.08], "Zr75": [2.1, 3.29, 6.04], "Zr76": [3.45, 6.35, 6.39], "Zr77": [9.7, 1.86, 10.3], "Zr78": [2.2, 3.52, 9.95], "Zr79": [5.98, 2.73, 10.94], "Zr80": [10.01, 8.99, 7.95], "Zr81": [4.66, 10.47, 6.44], "Zr82": [8.51, 6.56, 3.11], "Zr83": [-0.11, 6.03, 6.3], "Zr84": [7.44, 0.43, 2.96], "Zr85": [0.94, 1.93, 1.68], "Zr86": [8.24, 5.58, 8.99], "Zr87": [4.92, 5.52, 9.45], "Zr88": [8.14, 9.26, 0.3], "Zr89": [8.09, 9.03, 5.37], "Zr90": [9.41, 3.56, 3.41], "Zr91": [4.7, 10.61, 1.38], "Zr92": [6.38, 8.25, 8.31], "Zr93": [7.22, 0.53, 8.55], "Zr94": [1.25, 6.65, 9.27], "Zr95": [5.25, 2.88, 7.09], "Zr96": [7.05, 5.39, 6.02], "Zr97": [2.51, 9.1, 3.61], "Zr98": [10.63, 8.91, 2.32], "Zr99": [10.33, 5.08, 0.46], "Zr100": [10.6, 0.93, 4.9], "Zr101": [3.9, 0.38, 9.58], "Zr102": [9.94, 3.18, 7.4], "Zr103": [0.9, 9.53, 11.03], "Zr104": [3.56, 7.54, 0.77], "Zr105": [1.12, 0.43, 8.23], "Zr106": [6.09, 3.96, 3.24], "Zr107": [1.28, 5.77, 3.23], "Zr108": [3.61, 1.68, 3.81], "N109": [0.9, 8.28, 5.91]}}, "gap_in_hse06_ev": 5.35, "gap_in_r2scan_ev": 4.2, "levels": [{"charges": "+1/0", "above_valence_edge_in_hse06_ev": 2.73, "below_conduction_edge_in_hse06_ev": 2.62, "above_valence_edge_in_r2scan_ev": 1.94}, {"charges": "0/−1", "above_valence_edge_in_hse06_ev": 2.37, "below_conduction_edge_in_hse06_ev": 2.98, "above_valence_edge_in_r2scan_ev": 1.53}, {"charges": "−1/−2", "above_valence_edge_in_hse06_ev": 3.35, "below_conduction_edge_in_hse06_ev": 2.0, "above_valence_edge_in_r2scan_ev": 2.29}, {"charges": "−2/−3", "above_valence_edge_in_hse06_ev": 2.08, "below_conduction_edge_in_hse06_ev": 3.27, "above_valence_edge_in_r2scan_ev": 1.44}, {"charges": "+1/−1", "above_valence_edge_in_hse06_ev": 2.55, "below_conduction_edge_in_hse06_ev": 2.8, "above_valence_edge_in_r2scan_ev": 1.73}, {"charges": "−1/−3", "above_valence_edge_in_hse06_ev": 2.72, "below_conduction_edge_in_hse06_ev": 2.63, "above_valence_edge_in_r2scan_ev": 1.87}], "vertical_levels": [{"from_charge": "+1", "to_charge": "0", "above_valence_edge_in_hse06_ev": 4.36, "below_conduction_edge_in_hse06_ev": 0.99}, {"from_charge": "0", "to_charge": "+1", "above_valence_edge_in_hse06_ev": 1.19, "below_conduction_edge_in_hse06_ev": 4.16}, {"from_charge": "0", "to_charge": "−1", "above_valence_edge_in_hse06_ev": 5.04, "below_conduction_edge_in_hse06_ev": 0.31}, {"from_charge": "−1", "to_charge": "0", "above_valence_edge_in_hse06_ev": 0.55, "below_conduction_edge_in_hse06_ev": 4.8}, {"from_charge": "−2", "to_charge": "−1", "above_valence_edge_in_hse06_ev": 0.38, "below_conduction_edge_in_hse06_ev": 4.97}, {"from_charge": "−2", "to_charge": "−3", "above_valence_edge_in_hse06_ev": 3.72, "below_conduction_edge_in_hse06_ev": 1.63}], "u_by_charge_in_hse06_ev": {"0": -0.36, "−1": 0.99, "−2": -1.27}, "states_in_hse06": [{"charge": "+1", "unpaired_electrons": 2, "carriers": "on or beside the defect", "lowest_of_the_charges_tried_at_fermi_levels": "below 2.55 eV", "formation_energy_in_hse06_ev": 1.5, "formation_energy_in_r2scan_ev": 2.1, "correction_included_in_hse06_ev": 0.15, "bonds_of_the_added_N": "O at 1.27, Zr at 2.84 Å", "new_bonds_between_anions": ["O27–N109 at 1.27 Å"], "atoms_with_most_spin": [{"atom": "N109", "spin": 1.45}, {"atom": "O27", "spin": 0.38, "from_the_added_atom_angstrom": 1.3, "bonds": "N at 1.27, Zr at 2.23, Zr at 2.24 Å"}], "other_minima": [{"uncorrected_energy_over_this_in_hse06_ev": 0.07, "unpaired_electrons": 0}, {"uncorrected_energy_over_this_in_hse06_ev": 0.77, "unpaired_electrons": 0}], "unpaired_electrons_tried_in_either_method": [0, 2], "starts": {"HSE06": 3, "r²SCAN": 25}, "largest_force_ev_per_angstrom": 0.018, "relaxed_positions_of_atoms_that_moved_over_0.15_angstrom": {"O7": [7.42, 9.55, 9.84], "O27": [2.83, 10.32, 7.31], "O31": [2.86, 1.88, 8.7], "O44": [2.19, 10.66, 10.0], "O49": [0.83, 8.67, 9.08], "O68": [3.56, 7.72, 4.77], "O72": [5.21, 10.07, 8.42], "Zr81": [4.84, 10.5, 6.33], "Zr105": [0.96, 0.52, 8.32], "N109": [2.84, 9.09, 7.03]}}, {"charge": "0", "unpaired_electrons": 1, "carriers": "on or beside the defect", "formation_energy_in_hse06_ev": 4.24, "formation_energy_in_r2scan_ev": 4.04, "bonds_of_the_added_N": "O at 1.35, Zr at 2.13, Zr at 2.65 Å", "new_bonds_between_anions": ["O27–N109 at 1.35 Å"], "atoms_with_most_spin": [{"atom": "N109", "spin": 0.78}, {"atom": "O27", "spin": 0.16, "from_the_added_atom_angstrom": 1.4, "bonds": "N at 1.35, Zr at 2.13, Zr at 2.17, Zr at 2.65 Å"}], "other_minima": [{"uncorrected_energy_over_this_in_hse06_ev": 0.05, "unpaired_electrons": 1}], "unpaired_electrons_tried_in_either_method": [1, 3], "starts": {"HSE06": 2, "r²SCAN": 28}, "largest_force_ev_per_angstrom": 0.01, "relaxed_positions_of_atoms_that_moved_over_0.15_angstrom": {"O27": [2.93, 10.3, 7.49], "O32": [1.79, 2.5, 4.24], "O44": [2.18, 10.74, 10.06], "O68": [3.56, 7.74, 4.76], "Zr76": [3.42, 6.51, 6.41], "N109": [3.31, 9.06, 7.11]}}, {"charge": "−1", "unpaired_electrons": 0, "carriers": "on or beside the defect", "lowest_of_the_charges_tried_at_fermi_levels": "above 2.55 eV and below 2.72 eV", "formation_energy_in_hse06_ev": 6.6, "formation_energy_in_r2scan_ev": 5.57, "correction_included_in_hse06_ev": -0.01, "bonds_of_the_added_N": "O at 1.45, Zr at 2.12, Zr at 2.13, Zr at 2.19 Å", "new_bonds_between_anions": ["O68–N109 at 1.45 Å"], "unpaired_electrons_tried_in_either_method": [0, 2], "starts": {"HSE06": 1, "r²SCAN": 28}, "largest_force_ev_per_angstrom": 0.037, "relaxed_positions_of_atoms_that_moved_over_0.15_angstrom": {"O15": [2.02, 7.7, 10.84], "O39": [2.4, 6.02, 1.58], "O68": [3.38, 6.9, 3.74], "Zr76": [3.46, 6.29, 6.54], "N109": [3.46, 7.76, 4.91]}}, {"charge": "−2", "unpaired_electrons": 1, "carriers": "on or beside the defect", "formation_energy_in_hse06_ev": 9.96, "formation_energy_in_r2scan_ev": 7.86, "correction_included_in_hse06_ev": 0.07, "bonds_of_the_added_N": "Zr at 2.11, Zr at 2.16, Zr at 2.16 Å", "atoms_with_most_spin": [{"atom": "N109", "spin": 0.77}, {"atom": "O68", "spin": 0.12, "from_the_added_atom_angstrom": 2.4, "bonds": "Zr at 2.10, Zr at 2.16, Zr at 2.45, Zr at 2.45 Å"}], "unpaired_electrons_tried_in_either_method": [1], "starts": {"HSE06": 1, "r²SCAN": 25}, "largest_force_ev_per_angstrom": 0.04, "relaxed_positions_of_atoms_that_moved_over_0.15_angstrom": {"O13": [4.13, 9.61, 11.13], "O15": [2.02, 7.7, 10.85], "O39": [1.84, 5.82, 1.24], "O47": [0.63, 5.03, 10.32], "O55": [10.42, 6.8, 1.98], "O68": [3.27, 6.77, 3.06], "Zr74": [5.37, 7.59, 4.01], "Zr99": [10.59, 5.16, 0.54], "Zr104": [3.29, 7.23, 1.01], "N109": [3.56, 7.96, 5.11]}}, {"charge": "−3", "unpaired_electrons": 0, "lowest_of_the_charges_tried_at_fermi_levels": "above 2.72 eV", "formation_energy_in_hse06_ev": 12.04, "formation_energy_in_r2scan_ev": 9.3, "correction_included_in_hse06_ev": 0.32, "bonds_of_the_added_N": "Zr at 2.08, Zr at 2.10, Zr at 2.15, Zr at 2.31 Å", "unpaired_electrons_tried_in_either_method": [0], "starts": {"HSE06": 1, "r²SCAN": 15}, "largest_force_ev_per_angstrom": 0.033, "relaxed_positions_of_atoms_that_moved_over_0.15_angstrom": {"O2": [6.33, 5.94, 2.56], "O7": [8.11, 9.31, 9.59], "O8": [1.14, 7.79, 3.74], "O9": [5.51, 8.93, 6.31], "O10": [7.69, 1.3, 10.53], "O13": [4.02, 9.51, 11.37], "O18": [6.27, 3.75, 1.14], "O19": [1.74, 2.38, 4.18], "O23": [7.35, 7.32, 4.79], "O24": [0.6, 10.26, 3.43], "O25": [4.37, 10.37, 4.3], "O26": [-0.13, 10.27, 6.95], "O27": [3.1, 10.29, 7.9], "O31": [3.07, 2.01, 8.76], "O32": [2.0, -0.16, 5.29], "O35": [5.17, 6.25, 5.32], "O38": [7.94, 9.7, 7.21], "O39": [2.76, 6.15, 2.03], "O42": [6.87, 9.65, 3.97], "O45": [7.76, 2.5, 3.13], "O53": [5.5, 1.29, 2.72], "O56": [10.01, 6.87, 8.65], "O58": [5.79, 0.9, 6.81], "O61": [6.71, 10.26, 1.19], "O64": [9.04, 10.91, 4.6], "O66": [9.85, 2.84, 5.33], "O68": [3.4, 8.02, 5.04], "O71": [5.88, 2.11, 8.91], "O72": [5.63, 10.04, 9.02], "Zr74": [5.39, 8.17, 4.4], "Zr76": [3.31, 6.38, 6.3], "Zr80": [9.79, 8.99, 8.19], "Zr81": [4.25, 10.57, 6.31], "Zr89": [8.44, 9.12, 5.28], "Zr92": [6.24, 8.24, 8.22], "Zr97": [2.44, 9.4, 3.72], "Zr100": [10.91, 0.92, 4.87], "Zr101": [3.87, 0.29, 9.7], "N109": [1.81, 5.32, 5.18]}}]}